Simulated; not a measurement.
{"formula": "MgZr3Co8", "space_group": "R3m", "property": "magnetocrystalline anisotropy and orbital moments", "method": {"name": "r²SCAN with spin–orbit coupling, in the projected form, by second variation, summed by tetrahedra, without the spins' canting", "program": "dft", "known_error": "On 20 ferromagnetic metals in our tests, given their measured structures and orders, it had the measured easy direction for 16 and the anisotropy constant within a factor of two for 10, but another order can reverse its sign. r²SCAN has no unique form for spins that can tilt. On 60 random magnets with small cells, in the DFT code but with smearing, older PAW data and coarser k-meshes, the spin–orbit part in its multicollinear form, which we trust less, differed from the projected form's by a median of 21%, and had the other sign for 6."}, "notes": ["The anisotropy field is 2K/M, the magnetic hardness is √(K/μ₀M²), and the bound on the energy product is for a coercivity as large as that field.", "The anisotropy is for 0 K, and includes the dipolar energy. We haven't tested the orbital moments against measurements.", "An element's sites are numbered as they come in the structure.", "The remaining notes are on the crystal's structure and ground state.", "r²SCAN puts the magnetic metals Cr, Fe and Co too low in energy beside many of their compounds, so one that has been made can seem unstable, most of all where that element is among its competing phases.", "r²SCAN can give a metal moments that are too large, or that the real one lacks, and can choose the wrong order."], "structure": {"cell": {"a": 4.877, "c": 23.941}, "sites": [["Mg", "3a", 0, 0, 0], ["Zr", "3a", 0, 0, 0.1225], ["Zr", "3a", 0, 0, 0.503], ["Zr", "3a", 0, 0, 0.6301], ["Co", "3a", 0, 0, 0.3138], ["Co", "3a", 0, 0, 0.8143], ["Co", "9b", 0.1672, 0.8328, 0.3977], ["Co", "9b", 0.1672, 0.8328, 0.8975]], "relaxed_in": "r²SCAN", "starting_structure": "a calculated one from the Alexandria database"}, "values": {"anisotropy_constant_MJ_per_m3": 0.1, "anisotropy_energy_meV_per_magnetic_atom": 0.013, "easy_axis": "c", "direction_is_clear_of_the_k_point_error": true, "anisotropy_field_T": 0.42, "magnetic_hardness_parameter": 0.58, "bound_on_the_energy_product_kJ_per_m3": 76, "spin_magnetisation_T": 0.62, "orbital_moments_μB": {"spins along c": {"Zr1": -0.024, "Zr2": -0.017, "Zr3": -0.017, "Co1": 0.081, "Co2": 0.089, "Co3": 0.073, "Co4": 0.066}, "spins along a": {"Zr1": -0.022, "Zr2": -0.021, "Zr3": -0.018, "Co1": 0.071, "Co2": 0.067, "Co3": 0.076, "Co4": 0.076}}}, "ground_state": {"method": "r²SCAN", "program": "dft", "energy_above_hull_meV_per_atom": 17, "magnetic_order": "ferromagnetic"}, "notes_on_the_results": {"notes": ["Spin–orbit coupling is added to the collinear state by second variation. In r²SCAN the spin moments within atomic spheres are Mg −0.06, Zr1 −0.39, Zr2 −0.36, Zr3 −0.36, Co1 1.50, Co2 1.37, Co3 1.47, Co4 1.42 μB. The magnetic atoms are taken to be those of Co1, Co2, Co3 and Co4.", "The easy axis is c. Spins at right angles to it, along a, cost 0.0132 meV per magnetic atom more, so K = 0.103 MJ/m³, to within about 0.037 from the k-points and how they are summed.", "In meV per magnetic atom, the energy along a less that along c is made of +0.0157 from spin–orbit coupling in second variation with smearing, −0.0021 from removing the smearing and −0.0004 from the dipolar fields between the atoms (without a sample's shape). Half the change in each element's spin–orbit energy is Mg −0.0001, Zr +0.0058, Co +0.0092. That splits what two elements cause together equally between them, and would add up to the first part if second order were exact.", "Orbital moments are means over a site's atoms, projected on orthogonalised (Löwdin) atomic orbitals, in second variation, and positive where parallel to the atom's spin.", "The dipolar part is summed over the spin density of the run without spin–orbit coupling. It leaves out each atom's field on itself, taking an atom to be all the points that lie nearest to it.", "In its projected form, r²SCAN sees the spin density only along the direction that is being tested, so a tilt of the spins away from that direction has no exchange field. Symmetry lets the spins cant when they lie along some of these directions. The projected form leaves out the energy of that canting, which can exceed the whole anisotropy, and reverse its sign.", "The finest k-mesh has 2,048 points. The directions' energies are summed on it by tetrahedra, which have no smearing but converge more slowly with the k-mesh. The density, the spin and orbital moments and the elements' shares have a Gaussian smearing of 0.1 eV. The PAW data and the cutoff, of 561 eV, are the defaults of the DFT code."]}, "run_times": {"this_property": ["r²SCAN single point (12 atoms, 256 k-points, spin-polarised): 65 s on 4 vCPUs (Intel Xeon).", "NumPy and SciPy, dipolar sum over the spin density: 8 s on 4 vCPUs (Intel Xeon).", "r²SCAN single point with force-theorem magnetic anisotropy, continued from the converged state (12 atoms, 256 k-points, 2,048-point k-mesh for the non-self-consistent bands, spin-polarised): 8.8 min on 4 vCPUs (Intel Xeon).", "Together these used 40 vCPU-minutes."]}}